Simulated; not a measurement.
{"formula": "WMo2Fe", "space_group": "Cmmm", "property": "orbital make-up of the electronic states", "method": {"name": "r²SCAN, with Löwdin's projections of the states", "program": "our DFT code", "known_error": "In our tests on 61 crystals, our DFT code and VASP agreed within 0.05 eV on a centre and 1 point on a share nine times in ten, but another choice of orbitals often changes a share by 10 to 60% of itself, and typically moves a centre by 0.1 eV, or by 0.3 for an early metal's d and 0.7 for a metal's p."}, "notes": ["Our DFT code projects the states on free atoms' orbitals, made orthogonal by Löwdin's method, and our own script averages over energy, so counts and shares are approximate.", "A shell's centre is the mean energy of the middle 80% of its filled states, over all its element's atoms, and its marks are the means around their 10% and 90% points. Its count includes its share of the bonds, so a formally empty shell has one too.", "Energies are from the Fermi level, and states are counted down to −12 eV, or −17 for W 5d and Mo 4d. A shell may have gaps between its marks, so its centre is a mean and needn't be a level. Weight in a distant band can pull a mark far out, and the centre too.", "Densities of states are of both spins, and are converged to about 5%, except beside narrow peaks and in dips. Those at the Fermi level are averaged over about 0.1 eV, so beside a steep edge they take in its tail.", "The rest of the states lies in shells that aren't named, such as most elements' outer s, or in no orbital, as between the atoms. Most metals' empty p shells aren't projected on, so their neighbours' counts and shares take in part of that weight.", "These states are calculated without spin–orbit coupling, which would split W 5d.", "The remaining notes are on the crystal's structure and ground state.", "r²SCAN puts the magnetic metals Cr, Fe and Co too low in energy beside many of their compounds, so one that has been made can seem unstable, most of all where that element is among its competing phases.", "r²SCAN can give a metal moments that are too large, or that the real one lacks, and can choose the wrong order."], "values": {"filled_shells": {"W 5d": {"electrons_per_atom": 4.9, "centre_eV": -3.17, "lower_mark_eV": -5.2, "upper_mark_eV": -1.2}, "Mo 4d": {"electrons_per_atom": 5.3, "centre_eV": -2.88, "lower_mark_eV": -4.9, "upper_mark_eV": -0.9}, "Fe 3d": {"electrons_per_atom": 6.6, "centre_eV": -2.81, "lower_mark_eV": -4.5, "upper_mark_eV": -0.9}}, "states_at_the_fermi_level_per_eV_per_atom": 0.51, "mean_states_per_eV_per_atom_in_ranges_from_the_fermi_level": {"−1.5 to 0 eV": 0.78, "−0.3 to 0 eV": 0.54, "0 to 0.3 eV": 0.52, "0 to 1.5 eV": 0.79}, "shares_at_the_fermi_level_percent": {"Mo 4d": 50, "Fe 3d": 20, "W 5d": 15, "the rest": 15}, "states_at_the_fermi_level_per_eV_per_atom_of_its_element": {"W 5d": 0.3, "Mo 4d": 0.51, "Fe 3d": 0.42}}, "structure": {"cell": {"a": 3.152, "b": 4.341, "c": 8.679}, "sites": [["W", "2a", 0, 0, 0], ["Mo", "4l", 0, 0.5, 0.2597], ["Fe", "2d", 0, 0, 0.5]], "relaxed_in": "r²SCAN", "starting_structure": "a calculated one from the Alexandria database"}, "ground_state": {"method": "r²SCAN", "program": "our DFT code", "energy_above_hull_meV_per_atom": 91, "magnetic_order": "antiferromagnetic"}, "notes_on_the_results": {"notes": ["Within 1.5 eV of the Fermi level the density of states, per eV and atom and averaged over about 0.1 eV, is highest (1.19) at the lower end of that range. Within 1.5 eV of the Fermi level it is lowest (0.51) at the Fermi level."]}, "run_times": {"this_property": ["Our DFT code, r²SCAN single point with density of states (8 atoms, 588 k-points, 2,704-point k-mesh for the density of states, spin-polarised): 34 s on 16 vCPUs (AMD EPYC)."]}}